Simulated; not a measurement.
{"series": "X–Cl + H₂O → X–OH + HCl (X is the site's own atom), at the dangling bond that H123 leaves in a stack of SiO₂ on Si(110), and in stacks of the same bonding, by the channel's share of Ge", "what_changes": "the channel's share of Ge", "about": "These values are gathered from the members' own records, and the series may have further members that aren't given here. A pair of members is compared in the methods that have both. The methods disagree on it if two put it in opposite orders, each by more than any stated margin, and it's otherwise too close to tell if one is within that margin. Signs are counted likewise. A percentage is null where the mean size is within the margin. Agreement between methods doesn't show that they're right.", "quantities": [{"quantity": "the barrier from the start, in eV", "methods_and_checks": ["Plane-wave PAW DFT, with waves that fade out about a cutoff of 510 eV and end at 561, the one k-point (¼, ¼, ¼) and 0.01 eV of Gaussian smearing. A learned potential proposed each route, and r²SCAN and HSE06 each relaxed its ends and its elastic band, unless a member's note says otherwise. The other hybrids are single points on HSE06's path, and the other functionals on r²SCAN's. Each member has its own lowest route, so the partner atoms can differ, as well as what the series changes. A route has a start and an end. Each is this route's own local minimum, with the reactants or the products side by side, and their lowest form can lie well under it. A site alone was relaxed once from the clean stack's structure, with no search for lower forms. Against 10 measured activation energies of H₂'s reaction with dangling bonds and of the H's loss, with zero-point terms, HSE06 was 0.35 eV off on average (16% of their size). That missed our marks, but beat predicting no change between like cases. The others' mean misses were: HISS 0.36 eV (17%), r²SCAN 0.39 eV (18%). At the Si and Ge of a channel, its barriers counted from H₂ in the gas were on average 0.33 eV too low (21%), and its energies to free an H atom 0.48 eV too high (18%). Some of the measured barriers count from H₂ dissolved in the oxide, which could move that first error by 0.1 eV (6%) either way. Those are all in Si, SiGe, SiC or SiO₂, and no other material's, passivant's or step's energy was checked."], "members": [{"member": "0%: a dangling bond on Si, backed by two O and one Si, with Si", "note": "In HSE06 and r²SCAN the top still has the start's bonds unstretched. They change between other images, where a top of their own wasn't climbed, and could be higher.", "HSE06": 1.1, "HISS": 1.21, "r²SCAN": 1.09, "r²SCAN+rVV10": 1.08, "RPBE": 0.92}, {"member": "25%: a dangling bond on Si, backed by two O and one Si, with Si₀.₇₅Ge₀.₂₅", "note": "In HSE06 and r²SCAN the top still has the start's bonds unstretched. They change between other images, where a top of their own wasn't climbed, and could be higher.", "HSE06": 1.03, "HISS": 1.15, "r²SCAN": 1.04, "r²SCAN+rVV10": 1.02, "RPBE": 0.85}], "agreement": {"margin": 0.05, "all methods": {"on_each_member's_sign": {"agree": 2, "disagree": 0}, "on_each_pair's_order": {"agree": 0, "disagree": 0, "too_close_to_tell": 1}}, "HISS against HSE06": {"on_each_member's_sign": {"agree": 2, "disagree": 0}, "on_each_pair's_order": {"agree": 1, "disagree": 0}, "mean_difference": 0.115, "mean_absolute_difference_as_percent_of_the_mean_size": 10.8, "mean_absolute_difference_in_changes_between_members_as_percent_of_their_mean_size": 14.3}, "r²SCAN against HSE06": {"on_each_member's_sign": {"agree": 2, "disagree": 0}, "on_each_pair's_order": {"agree": 0, "disagree": 0, "too_close_to_tell": 1}, "mean_difference": 0.0, "mean_absolute_difference_as_percent_of_the_mean_size": 0.9, "mean_absolute_difference_in_changes_between_members_as_percent_of_their_mean_size": 28.6}, "r²SCAN+rVV10 against HSE06": {"on_each_member's_sign": {"agree": 2, "disagree": 0}, "on_each_pair's_order": {"agree": 1, "disagree": 0}, "mean_difference": -0.015, "mean_absolute_difference_as_percent_of_the_mean_size": 1.4, "mean_absolute_difference_in_changes_between_members_as_percent_of_their_mean_size": 14.3}, "RPBE against HSE06": {"on_each_member's_sign": {"agree": 2, "disagree": 0}, "on_each_pair's_order": {"agree": 1, "disagree": 0}, "mean_difference": -0.18, "mean_absolute_difference_as_percent_of_the_mean_size": 16.9, "mean_absolute_difference_in_changes_between_members_as_percent_of_their_mean_size": 0.0}}}, {"quantity": "the reverse barrier, in eV", "methods_and_checks": ["Plane-wave PAW DFT, with waves that fade out about a cutoff of 510 eV and end at 561, the one k-point (¼, ¼, ¼) and 0.01 eV of Gaussian smearing. A learned potential proposed each route, and r²SCAN and HSE06 each relaxed its ends and its elastic band, unless a member's note says otherwise. The other hybrids are single points on HSE06's path, and the other functionals on r²SCAN's. Each member has its own lowest route, so the partner atoms can differ, as well as what the series changes. A route has a start and an end. Each is this route's own local minimum, with the reactants or the products side by side, and their lowest form can lie well under it. A site alone was relaxed once from the clean stack's structure, with no search for lower forms. Against 10 measured activation energies of H₂'s reaction with dangling bonds and of the H's loss, with zero-point terms, HSE06 was 0.35 eV off on average (16% of their size). That missed our marks, but beat predicting no change between like cases. The others' mean misses were: HISS 0.36 eV (17%), r²SCAN 0.39 eV (18%). At the Si and Ge of a channel, its barriers counted from H₂ in the gas were on average 0.33 eV too low (21%), and its energies to free an H atom 0.48 eV too high (18%). Some of the measured barriers count from H₂ dissolved in the oxide, which could move that first error by 0.1 eV (6%) either way. Those are all in Si, SiGe, SiC or SiO₂, and no other material's, passivant's or step's energy was checked."], "members": [{"member": "0%: a dangling bond on Si, backed by two O and one Si, with Si", "note": "In HSE06 and r²SCAN the top still has the start's bonds unstretched. They change between other images, where a top of their own wasn't climbed, and could be higher.", "HSE06": 1.1, "HISS": 1.22, "r²SCAN": 1.13, "r²SCAN+rVV10": 1.11, "RPBE": 1.02}, {"member": "25%: a dangling bond on Si, backed by two O and one Si, with Si₀.₇₅Ge₀.₂₅", "note": "In HSE06 and r²SCAN the top still has the start's bonds unstretched. They change between other images, where a top of their own wasn't climbed, and could be higher.", "HSE06": 1.03, "HISS": 1.16, "r²SCAN": 1.07, "r²SCAN+rVV10": 1.05, "RPBE": 0.93}], "agreement": {"margin": 0.05, "all methods": {"on_each_member's_sign": {"agree": 2, "disagree": 0}, "on_each_pair's_order": {"agree": 1, "disagree": 0}}, "HISS against HSE06": {"on_each_member's_sign": {"agree": 2, "disagree": 0}, "on_each_pair's_order": {"agree": 1, "disagree": 0}, "mean_difference": 0.125, "mean_absolute_difference_as_percent_of_the_mean_size": 11.7, "mean_absolute_difference_in_changes_between_members_as_percent_of_their_mean_size": 14.3}, "r²SCAN against HSE06": {"on_each_member's_sign": {"agree": 2, "disagree": 0}, "on_each_pair's_order": {"agree": 1, "disagree": 0}, "mean_difference": 0.035, "mean_absolute_difference_as_percent_of_the_mean_size": 3.3, "mean_absolute_difference_in_changes_between_members_as_percent_of_their_mean_size": 14.3}, "r²SCAN+rVV10 against HSE06": {"on_each_member's_sign": {"agree": 2, "disagree": 0}, "on_each_pair's_order": {"agree": 1, "disagree": 0}, "mean_difference": 0.015, "mean_absolute_difference_as_percent_of_the_mean_size": 1.4, "mean_absolute_difference_in_changes_between_members_as_percent_of_their_mean_size": 14.3}, "RPBE against HSE06": {"on_each_member's_sign": {"agree": 2, "disagree": 0}, "on_each_pair's_order": {"agree": 1, "disagree": 0}, "mean_difference": -0.09, "mean_absolute_difference_as_percent_of_the_mean_size": 8.5, "mean_absolute_difference_in_changes_between_members_as_percent_of_their_mean_size": 28.6}}}, {"quantity": "the reaction energy, in eV", "methods_and_checks": ["Plane-wave PAW DFT, with waves that fade out about a cutoff of 510 eV and end at 561, the one k-point (¼, ¼, ¼) and 0.01 eV of Gaussian smearing. A learned potential proposed each route, and r²SCAN and HSE06 each relaxed its ends and its elastic band, unless a member's note says otherwise. The other hybrids are single points on HSE06's path, and the other functionals on r²SCAN's. Each member has its own lowest route, so the partner atoms can differ, as well as what the series changes. A route has a start and an end. Each is this route's own local minimum, with the reactants or the products side by side, and their lowest form can lie well under it. A site alone was relaxed once from the clean stack's structure, with no search for lower forms. Against 10 measured activation energies of H₂'s reaction with dangling bonds and of the H's loss, with zero-point terms, HSE06 was 0.35 eV off on average (16% of their size). That missed our marks, but beat predicting no change between like cases. The others' mean misses were: HISS 0.36 eV (17%), r²SCAN 0.39 eV (18%). At the Si and Ge of a channel, its barriers counted from H₂ in the gas were on average 0.33 eV too low (21%), and its energies to free an H atom 0.48 eV too high (18%). Some of the measured barriers count from H₂ dissolved in the oxide, which could move that first error by 0.1 eV (6%) either way. Those are all in Si, SiGe, SiC or SiO₂, and no other material's, passivant's or step's energy was checked."], "members": [{"member": "0%: a dangling bond on Si, backed by two O and one Si, with Si", "note": "In HSE06 and r²SCAN the top still has the start's bonds unstretched. They change between other images, where a top of their own wasn't climbed, and could be higher.", "HSE06": 0.0, "HISS": -0.01, "r²SCAN": -0.04, "r²SCAN+rVV10": -0.03, "RPBE": -0.1}, {"member": "25%: a dangling bond on Si, backed by two O and one Si, with Si₀.₇₅Ge₀.₂₅", "note": "In HSE06 and r²SCAN the top still has the start's bonds unstretched. They change between other images, where a top of their own wasn't climbed, and could be higher.", "HSE06": 0.0, "HISS": 0.0, "r²SCAN": -0.03, "r²SCAN+rVV10": -0.03, "RPBE": -0.09}], "agreement": {"margin": 0.05, "all methods": {"on_each_member's_sign": {"agree": 0, "disagree": 0, "too_close_to_tell": 2}, "on_each_pair's_order": {"agree": 0, "disagree": 0, "too_close_to_tell": 1}}, "HISS against HSE06": {"on_each_member's_sign": {"agree": 0, "disagree": 0, "too_close_to_tell": 2}, "on_each_pair's_order": {"agree": 0, "disagree": 0, "too_close_to_tell": 1}, "mean_difference": -0.005, "mean_absolute_difference_as_percent_of_the_mean_size": null, "mean_absolute_difference_in_changes_between_members_as_percent_of_their_mean_size": null}, "r²SCAN against HSE06": {"on_each_member's_sign": {"agree": 0, "disagree": 0, "too_close_to_tell": 2}, "on_each_pair's_order": {"agree": 0, "disagree": 0, "too_close_to_tell": 1}, "mean_difference": -0.035, "mean_absolute_difference_as_percent_of_the_mean_size": null, "mean_absolute_difference_in_changes_between_members_as_percent_of_their_mean_size": null}, "r²SCAN+rVV10 against HSE06": {"on_each_member's_sign": {"agree": 0, "disagree": 0, "too_close_to_tell": 2}, "on_each_pair's_order": {"agree": 0, "disagree": 0, "too_close_to_tell": 1}, "mean_difference": -0.03, "mean_absolute_difference_as_percent_of_the_mean_size": null, "mean_absolute_difference_in_changes_between_members_as_percent_of_their_mean_size": null}, "RPBE against HSE06": {"on_each_member's_sign": {"agree": 0, "disagree": 0, "too_close_to_tell": 2}, "on_each_pair's_order": {"agree": 0, "disagree": 0, "too_close_to_tell": 1}, "mean_difference": -0.095, "mean_absolute_difference_as_percent_of_the_mean_size": null, "mean_absolute_difference_in_changes_between_members_as_percent_of_their_mean_size": null}}}, {"quantity": "the top's height over the separated reactants, with the site neutral, any molecule in the gas and any carrier at the band edge of the material that each member names, in eV", "methods_and_checks": ["Plane-wave PAW DFT, with waves that fade out about a cutoff of 510 eV and end at 561, the one k-point (¼, ¼, ¼) and 0.01 eV of Gaussian smearing. A learned potential proposed each route, and r²SCAN and HSE06 each relaxed its ends and its elastic band, unless a member's note says otherwise. The other hybrids are single points on HSE06's path, and the other functionals on r²SCAN's. Each member has its own lowest route, so the partner atoms can differ, as well as what the series changes. A route has a start and an end. Each is this route's own local minimum, with the reactants or the products side by side, and their lowest form can lie well under it. A site alone was relaxed once from the clean stack's structure, with no search for lower forms. Against 10 measured activation energies of H₂'s reaction with dangling bonds and of the H's loss, with zero-point terms, HSE06 was 0.35 eV off on average (16% of their size). That missed our marks, but beat predicting no change between like cases. The others' mean misses were: HISS 0.36 eV (17%), r²SCAN 0.39 eV (18%). At the Si and Ge of a channel, its barriers counted from H₂ in the gas were on average 0.33 eV too low (21%), and its energies to free an H atom 0.48 eV too high (18%). Some of the measured barriers count from H₂ dissolved in the oxide, which could move that first error by 0.1 eV (6%) either way. Those are all in Si, SiGe, SiC or SiO₂, and no other material's, passivant's or step's energy was checked."], "members": [{"member": "0%: a dangling bond on Si, backed by two O and one Si, with Si", "note": "In HSE06 and r²SCAN the top still has the start's bonds unstretched. They change between other images, where a top of their own wasn't climbed, and could be higher.", "HSE06": 1.02, "HISS": 1.05, "r²SCAN": 0.82, "r²SCAN+rVV10": 0.61, "RPBE": 1.4}, {"member": "25%: a dangling bond on Si, backed by two O and one Si, with Si₀.₇₅Ge₀.₂₅", "note": "In HSE06 and r²SCAN the top still has the start's bonds unstretched. They change between other images, where a top of their own wasn't climbed, and could be higher.", "HSE06": 0.97, "HISS": 1.0, "r²SCAN": 0.76, "r²SCAN+rVV10": 0.55, "RPBE": 1.33}], "agreement": {"margin": 0.05, "all methods": {"on_each_member's_sign": {"agree": 2, "disagree": 0}, "on_each_pair's_order": {"agree": 0, "disagree": 0, "too_close_to_tell": 1}}, "HISS against HSE06": {"on_each_member's_sign": {"agree": 2, "disagree": 0}, "on_each_pair's_order": {"agree": 0, "disagree": 0, "too_close_to_tell": 1}, "mean_difference": 0.03, "mean_absolute_difference_as_percent_of_the_mean_size": 3.0, "mean_absolute_difference_in_changes_between_members_as_percent_of_their_mean_size": 0.0}, "r²SCAN against HSE06": {"on_each_member's_sign": {"agree": 2, "disagree": 0}, "on_each_pair's_order": {"agree": 0, "disagree": 0, "too_close_to_tell": 1}, "mean_difference": -0.205, "mean_absolute_difference_as_percent_of_the_mean_size": 20.6, "mean_absolute_difference_in_changes_between_members_as_percent_of_their_mean_size": 20.0}, "r²SCAN+rVV10 against HSE06": {"on_each_member's_sign": {"agree": 2, "disagree": 0}, "on_each_pair's_order": {"agree": 0, "disagree": 0, "too_close_to_tell": 1}, "mean_difference": -0.415, "mean_absolute_difference_as_percent_of_the_mean_size": 41.7, "mean_absolute_difference_in_changes_between_members_as_percent_of_their_mean_size": 20.0}, "RPBE against HSE06": {"on_each_member's_sign": {"agree": 2, "disagree": 0}, "on_each_pair's_order": {"agree": 0, "disagree": 0, "too_close_to_tell": 1}, "mean_difference": 0.37, "mean_absolute_difference_as_percent_of_the_mean_size": 37.2, "mean_absolute_difference_in_changes_between_members_as_percent_of_their_mean_size": 40.0}}}]}